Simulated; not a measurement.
{"formula": "BeH2", "space_group": "Ibam", "property": "relaxed structure and ground state", "method": {"name": "B3LYP", "program": "dft", "in_general": "The crystal is relaxed with density functional theory in a plane-wave PAW code, using B3LYP, a hybrid functional that was fitted to molecules, with a fifth of exact exchange, with spin. DFT starts from a learned potential's guess (PET-MAD or PET-OMat) where that lies near the starting structure, and from the starting structure too where the guess goes far. A few collinear magnetic orders are tried wherever a moment survives, and the relaxation keeps the starting symmetry unless such an order lowers it. All this is at 0 K, for perfectly ordered crystals, without zero-point energy, spin–orbit coupling, a Hubbard U or long-range dispersion forces. Here r²SCAN relaxes each crystal first and searches its magnetic orders. B3LYP then relaxes it again on a coarser k-mesh, and its energy is corrected to the usual mesh by the change that r²SCAN shows between the two. In HSE06, where we tested it, that leaves an error of about 2 meV per atom in an insulator, and up to 20 in a metal. Where both functionals give a crystal no moments and a gap of over 0.15 eV, and r²SCAN shows that the coarser mesh displaces its structure, that is corrected in the same way."}, "values": {"volume_Å3_per_atom": 8.48, "density_g_per_cm3": 0.72, "formation_energy_eV_per_atom": -0.209, "band_gap_eV": 7.79, "least_direct_gap_eV": 7.79, "magnetic_order": "none"}, "structure": {"cell": {"a": 4.304, "b": 9.197, "c": 7.707}, "sites": [["Be", "4a", 0, 0, 0.25], ["Be", "8j", 0.1284, 0.1673, 0], ["H", "8j", 0.192, 0.7964, 0], ["H", "16k", 0.2073, 0.0862, 0.1502]], "relaxed_in": "B3LYP", "starting_structure": "a measured one from the Crystallography Open Database", "before_relaxation": {"space_group": "Ibam", "cell": {"a": 4.16, "b": 9.082, "c": 7.707}, "sites": [["Be", "4a", 0, 0, 0.25], ["Be", "8j", 0.1253, 0.1699, 0], ["H", "8j", 0.2177, 0.8055, 0], ["H", "16k", 0.1949, 0.0895, 0.1515]]}}, "measured": ["Measured at an unlisted temperature: a = 4.160 Å, b = 9.082 Å and c = 7.707 Å (Smith et al., Solid State Communications 67, 491, 1988; COD 1540992). The relaxed volume is 4.8% larger. In the measured cell, the relaxed fractional coordinates put every atom but H within 0.03 Å of its measured place, and every H within 0.14 Å. A measured place of H is often rough, above all where it was found with X-rays, which hardly see H and put it too near the atom that it is bonded to."], "notes_on_the_results": {"notes": ["Relaxed BeH₂: space group Ibam, 18 atoms in the primitive cell, 8.48 Å³ per atom, 0.72 g/cm³", "Neighbours: Be1 has 4 H at 1.42 Å [BeH₄ tetrahedron, angles 102 to 114°]. Be2 has 4 H at 1.42 Å [BeH₄ tetrahedron]. H1 has 2 Be at 1.42 Å (137° apart). H2 has 2 Be at 1.42 Å (126° apart). The shortest Be–Be distance is 2.53 Å.", "Formation energy: −0.209 eV per atom, from hcp Be (space group P6_3/mmc) and H₂ molecules.", "Magnetism: no moments.", "r²SCAN had relaxed the crystal to 7.79 Å³ per atom.", "Band gap (B3LYP): 7.79 eV, direct, at the zone-boundary point k = (0, 1, 0). On this structure r²SCAN's gap is 6.40 eV, and direct. Here k is in the reciprocal axes of the conventional cell."]}, "run_times": {"this_calculation": ["r²SCAN single point, 4 runs (18 atoms): from 3 s (24 k-points) to 11 s (288 k-points) on 4 vCPUs, summing to 30 s.", "r²SCAN relaxation (18 atoms, 81 k-points, 6 steps): 8 s on 4 vCPUs (Intel Xeon).", "B3LYP relaxation (18 atoms, 24 k-points, 7 steps): 12 s on 16 vCPUs (AMD EPYC).", "r²SCAN single point with band energies (18 atoms, 72 k-points, bands at 76 k-points): 6 s on 16 vCPUs (AMD EPYC).", "r²SCAN single point with band energies (18 atoms, 72 k-points, bands at 4 k-points): 5 s on 4 vCPUs (AMD EPYC).", "B3LYP single point with band energies (18 atoms, 45 k-points, bands at 3 k-points): 9 s on 16 vCPUs (Intel Xeon).", "Together these used 10 vCPU-minutes."]}}